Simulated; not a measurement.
{"formula": "NaBePO4", "space_group": "P2_1/c", "property": "relaxed structure and ground state", "method": {"name": "PBE", "program": "dft", "in_general": "The crystal is relaxed with density functional theory in a plane-wave PAW code, using PBE, a GGA functional, with spin. DFT starts from a learned potential's guess (PET-MAD or PET-OMat) where that lies near the starting structure, and from the starting structure too where the guess goes far. A few collinear magnetic orders are tried wherever a moment survives, and the relaxation keeps the starting symmetry unless such an order lowers it. All this is at 0 K, for perfectly ordered crystals, without zero-point energy, spin–orbit coupling, a Hubbard U or long-range dispersion forces."}, "structure": {"cell": {"a": 8.237, "b": 7.909, "c": 16.549, "beta": 119.76}, "sites": [["Na", "4e", 0.0031, -0.0009, 0.2496], ["Na", "4e", 0.2969, 0.0319, 0.0688], ["Na", "4e", 0.3573, 0.0281, 0.5875], ["Be", "4e", 0.0166, 0.1687, 0.4189], ["Be", "4e", 0.3202, 0.1686, 0.241], ["Be", "4e", 0.3413, 0.6684, 0.4094], ["P", "4e", 0.0246, 0.7091, 0.9189], ["P", "4e", 0.3187, 0.7134, 0.7379], ["P", "4e", 0.3399, 0.2102, 0.9088], ["O", "4e", 0.0694, 0.2478, 0.5215], ["O", "4e", 0.0992, 0.5252, 0.9351], ["O", "4e", 0.1198, 0.2326, 0.6858], ["O", "4e", 0.1283, 0.2245, 0.8769], ["O", "4e", 0.1926, 0.6692, 0.448], ["O", "4e", 0.2088, 0.667, 0.1535], ["O", "4e", 0.2513, 0.7333, 0.8101], ["O", "4e", 0.2786, 0.5283, 0.7021], ["O", "4e", 0.3816, 0.0275, 0.8906], ["O", "4e", 0.3924, 0.1665, 0.3525], ["O", "4e", 0.4559, 0.2471, 0.5145], ["O", "4e", 0.4686, 0.2492, 0.2132]], "relaxed_in": "PBE", "starting_structure": "a measured one from the Crystallography Open Database", "before_relaxation": {"space_group": "P2_1/c", "cell": {"a": 8.178, "b": 7.818, "c": 16.312, "beta": 120.09}, "sites": [["Na", "4e", 0.0022, 0.0046, 0.2499], ["Na", "4e", 0.2945, 0.0305, 0.0682], ["Na", "4e", 0.3573, 0.0288, 0.5881], ["Be", "4e", 0.0199, 0.1693, 0.419], ["Be", "4e", 0.3191, 0.1699, 0.2411], ["Be", "4e", 0.3419, 0.671, 0.409], ["P", "4e", 0.0256, 0.7098, 0.9187], ["P", "4e", 0.3178, 0.7142, 0.7372], ["P", "4e", 0.3395, 0.2113, 0.9084], ["O", "4e", 0.0699, 0.248, 0.5223], ["O", "4e", 0.1021, 0.5276, 0.9358], ["O", "4e", 0.1193, 0.2314, 0.6855], ["O", "4e", 0.1279, 0.223, 0.8762], ["O", "4e", 0.1922, 0.6674, 0.4473], ["O", "4e", 0.2092, 0.6652, 0.1542], ["O", "4e", 0.2505, 0.7322, 0.8094], ["O", "4e", 0.2775, 0.5298, 0.7006], ["O", "4e", 0.3836, 0.0299, 0.8904], ["O", "4e", 0.3921, 0.1645, 0.353], ["O", "4e", 0.4534, 0.2466, 0.5134], ["O", "4e", 0.4707, 0.2499, 0.2137]]}}, "values": {"volume_Å3_per_atom": 11.14, "density_g_per_cm3": 2.7, "formation_energy_eV_per_atom": -2.449, "band_gap_eV": 5.57, "least_direct_gap_eV": 5.57, "magnetic_order": "none"}, "measured": ["The calculation began from the structure of COD 9009570 (Tschermaks Mineralogische und Petrographische Mitteilungen 20 1 1973)."], "notes_on_the_results": {"notes": ["Relaxed NaBePO₄: space group P2_1/c, 84 atoms in the primitive cell, 11.14 Å³ per atom, 2.70 g/cm³", "Neighbours: Na1 has 12 O at 2.54 to 3.19 Å and 3 Be (1 at 3.00 and 2 at 3.06 Å) [distorted NaO₁₂ icosahedron]. Na2 has 6 O at 2.33 to 2.70 Å [1 more O at 3.16 Å]. Na3 has 6 O at 2.36 to 2.70 Å [NaO₆ octahedron, uneven bonds, angles 63 to 118°]. Be1, Be2 and Be3 have 4 O at 1.63 to 1.65 Å [BeO₄ tetrahedron, angles 106 to 115°]. P1, P2 and P3 have 4 O at 1.55 to 1.56 Å. O1, O2, O4, O8 and O9 have 1 P at 1.55 to 1.56 Å, 1 Be at 1.64 to 1.65 Å and 2 Na (1 at 2.33 to 2.54 and 1 at 2.70 to 2.86 Å). O3, O7, O11 and O12 have 1 P at 1.55 to 1.56 Å, 1 Be at 1.63 to 1.65 Å and 2 Na at 2.47 to 2.79 Å. O5, O6 and O10 have 1 P at 1.55 Å, 1 Be at 1.63 to 1.64 Å and 2 Na (1 at 2.36 to 2.53 and 1 at 3.08 to 3.19 Å). The shortest Na–Be distance is 2.96 Å, Na–P 3.16 Å, Na–Na 3.51 Å and Be–Be 3.89 Å.", "Formation energy: −2.449 eV per atom, from bcc Na (space group Im-3m), hcp Be (space group P6_3/mmc), black P (space group Cmce; measured enthalpies usually start from red P or else from white P, which lies higher) and O₂ molecules.", "Magnetism: no moments survive from a start with parallel spins.", "Band gap (PBE): 5.57 eV, direct, at Γ."]}, "run_times": {"this_calculation": ["The learned potential PET-MAD, first guess at the structure, which DFT may not use (84 atoms): 14 s on 4 vCPUs (Intel Xeon).", "PBE single point, 2 runs (84 atoms): 15 s (12 k-points, spin-polarised) and 20 s (48 k-points) on 16 vCPUs (AMD EPYC).", "PBE relaxation (84 atoms, 12 k-points, 6 steps): 19 s on 16 vCPUs (AMD EPYC).", "PBE single point with band energies, 2 runs (84 atoms, 12 k-points): 11 s (bands at 5 k-points) and 41 s (bands at 43 k-points) on 16 vCPUs (AMD EPYC).", "Together these used 29 vCPU-minutes."]}}